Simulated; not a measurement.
{"property": "charge levels of a point defect", "host": "Hf₀.₅Zr₀.₅O₂ in hafnia's polar orthorhombic form, with Hf and Zr in alternate (001) planes", "formula": "HfZrO4", "space_group": "Pc", "defect": "Si on a site of Hf", "symbol": "Si_Hf", "method": "The defects' values and the gaps are calculated by DFT, and not measured. The main ones are the hybrid HSE06's, with PBE0's and r²SCAN's beside them where those were obtained. The program is the DFT code, a plane-wave PAW code, at 420 eV, with one mean-value k-point in each supercell. In every functional the cell is held at r²SCAN's lattice, and the host's sites and the distances between them are r²SCAN's. At each charge r²SCAN relaxed many starts in the small cell (sites, bonds made or broken, spins and random moves), and the best of those in the main cell. HSE06 then relaxed the best few at the charges that might be stable, with further starts where a carrier might settle on one atom. PBE0, whose gap is wider, relaxed HSE06's lowest states again. Charged cells have Kumagai and Oba's correction (Phys. Rev. B 89, 195205), by our own code, with the static permittivity. Band edges are the perfect crystal's in the same functional, a hybrid's from a coarse mesh plus r²SCAN's change to a fine one, and they aren't shifted to the measured gap. As a check of the size, r²SCAN's lowest structures were relaxed again in the large cell. There is no spin–orbit coupling, dispersion term or vibrational energy. Each run's spin is collinear and fixed. Open shells with no net spin were tried only on dangling bonds in a covalent crystal, or where some moments had turned over by themselves. Holes on separate anions were mostly tried only with parallel spins, so their net spin is undecided.", "known_error": "Against 60 measured levels of pairs, most of them in Si and none a deep one in an oxide, this method's HSE06 missed by 0.09 eV on average and by at most 0.42, so close levels or spins may be in the wrong order, and 14 of the 60 came out metastable or at or beyond a band's edge. Against 18 measured binding energies HSE06 missed by 0.21 eV on average and by at most 0.74, nearly always binding too strongly. Other functionals' values weren't checked against measurements. Levels in wide-gap oxides and nitrides are probably less sure, since they move with the share of exact exchange. The large cell moved about 95% of r²SCAN's levels and bindings by 0.09 eV or less, though it tends to move a layered host's further. Searching 61 defects again, with three times the random moves, found a lower state in HSE06 for 5 of them, by 0.2 to 0.5 eV, and at 7 of 183 stable charges.", "definitions": "Each charge has the lowest sites, shape and spin that were found for it, so a level may join states on unlike sites. Levels are thermodynamic. Stable charges, structures and unlabelled values are HSE06's. A level at or just beyond an edge is of a localised state, and may lie inside the real gap, above all where HSE06's is too narrow. Another functional's values are for the same charges, from its own valence band, and may lie outside its own gap. They're left out where no such state was obtained in it, or its lowest isn't counted. A state isn't counted if a carrier has over 30% of its weight spread on the far half of the atoms, so shallow, hydrogen-like levels are missing, and such a donor or acceptor shows as charged across the gap. Nor is one in which the host breaks down at an extreme charge, by joining its anions with more holes than the parts bring or by further atoms leaving their sites, though most that have a milder charge's shape do count, as do most pairs with v_O at +2. Such states weren't searched in full. A state's energy is its cell's less the perfect cell's, with its electrons exchanged at the valence band's top and no reservoir for its atoms. Its nearest atoms are in Å from its middle. An atom's moment is the spin in its share of the cell, which can be a neighbour's dangling bond's. A small v is a vacancy.", "notes_with_values_in_HSE06_unless_they_name_another_method": ["At charges of +5 and above the search is much less sure in this polar host. In HSE06, like defects in polar HfO₂ and Hf₀.₅Zr₀.₅O₂ differed there by up to 2 eV.", "Some of these results are doubtful; see the notes after them."], "band_gap_eV": {"HSE06": 5.58, "PBE0": 6.35, "r2SCAN": 4.47}, "stable_charges_in_HSE06": [1, 0, -1, -2], "charge_transition_levels": [{"transition": "(+1/0)", "above_valence_band_eV": {"HSE06": 1.02, "PBE0": 1.41, "r2SCAN": 0.33, "r2SCAN_in_the_large_cell": 0.35}, "below_conduction_band_in_HSE06_eV": 4.56}, {"transition": "(0/-1)", "above_valence_band_eV": {"HSE06": 4.92, "PBE0": 5.3, "r2SCAN": 4.07, "r2SCAN_in_the_large_cell": 4.06}, "below_conduction_band_in_HSE06_eV": 0.66}, {"transition": "(-1/-2)", "above_valence_band_eV": {"HSE06": 4.96, "PBE0": 5.36, "r2SCAN": 4.28, "r2SCAN_in_the_large_cell": 4.29}, "below_conduction_band_in_HSE06_eV": 0.62}], "states": [{"method": "HSE06", "charge": 1, "stable_for_fermi_levels_eV": [0.0, 1.02], "net_spin_μB": 1, "structure": "One Si lies between the sites, with 4 O at 1.61 to 1.70 Å and 1 Zr at 2.93 Å. A 7-fold site of Hf is empty, 1.30 Å from the Si. Its largest moments, in μB, are 0.72 on O and 0.26 on O.", "energy_eV": {"HSE06": 15088.903}, "of_which_Kumagai_Oba_correction_eV": -0.155, "nearest_atoms": ["Si -0.40 -0.33 0.39", "O -0.44 -1.16 -0.99", "O 0.86 -0.72 1.34", "O -0.95 1.17 0.76", "O -1.58 -1.20 1.26", "O 1.63 1.81 -1.77", "O 1.71 1.78 0.97", "O 2.47 -0.73 -1.20", "O -1.35 1.51 -1.77", "Zr 0.11 -2.52 2.29", "O 4.69 -1.34 -1.12"], "next_state_found": {"method": "HSE06", "higher_by_eV": {"HSE06": 0.05}, "net_spin_μB": 1, "structure": "One Si lies 0.42 Å from a 7-fold site of Hf, with 6 O at 1.77 to 1.87 Å. Its largest moments, in μB, are 0.72 on O and 0.25 on O."}}, {"method": "HSE06", "charge": 0, "stable_for_fermi_levels_eV": [1.02, 4.92], "net_spin_μB": 0, "structure": "One Si lies between the sites, with 4 O at 1.61 to 1.70 Å and 1 Zr at 2.92 Å. A 7-fold site of Hf is empty, 1.31 Å from the Si.", "energy_eV": {"HSE06": 15089.927}, "of_which_Kumagai_Oba_correction_eV": 0, "nearest_atoms": ["Si -0.40 -0.33 0.39", "O -0.51 -1.18 -0.98", "O 0.86 -0.71 1.34", "O -0.94 1.17 0.75", "O -1.58 -1.20 1.27", "O 2.18 -0.85 -1.35", "O 1.62 1.85 -1.76", "O 1.72 1.78 0.98", "O -1.34 1.51 -1.78", "Zr 0.12 -2.51 2.27", "Hf -2.34 -2.43 -0.42"], "next_state_found": {"method": "HSE06", "higher_by_eV": {"HSE06": 0.06}, "net_spin_μB": 0, "structure": "One Si lies on a 7-fold site of Hf, with 5 O at 1.71 to 1.87 Å."}}, {"method": "HSE06", "charge": -1, "stable_for_fermi_levels_eV": [4.92, 4.96], "net_spin_μB": 1, "structure": "One Si lies 0.62 Å from a 7-fold site of Hf, with 3 O at 1.67 to 1.70 Å. Its largest moments, in μB, are 0.59 on Si.", "energy_eV": {"HSE06": 15094.847}, "of_which_Kumagai_Oba_correction_eV": 0.273, "nearest_atoms": ["Si 0.00 0.00 0.00", "O -1.00 1.14 -0.69", "O 0.30 0.48 1.59", "O 1.47 0.42 -0.74", "O 1.10 -1.99 1.24", "O -1.71 -1.60 1.23", "O 1.04 -2.14 -1.48"], "next_state_found": {"method": "HSE06", "higher_by_eV": {"HSE06": 0.28}, "net_spin_μB": 1, "structure": "One Si lies 0.53 Å from a 7-fold site of Hf, with 3 O at 1.69 to 1.75 Å. Its largest moments, in μB, are 0.58 on Si."}}, {"method": "HSE06", "charge": -2, "stable_for_fermi_levels_eV": [4.96, 5.58], "net_spin_μB": 0, "structure": "One Si lies 0.50 Å from a 7-fold site of Hf, with 3 O at 1.75 to 1.82 Å.", "energy_eV": {"HSE06": 15099.807}, "of_which_Kumagai_Oba_correction_eV": 0.697, "nearest_atoms": ["Si 0.00 0.00 0.00", "O -0.90 1.39 -0.57", "O 1.59 0.56 -0.68", "O 0.42 0.58 1.68", "O 1.19 -1.96 1.39", "O -1.70 -1.56 1.40", "O 1.23 -2.16 -1.42"], "next_state_found": {"method": "HSE06", "higher_by_eV": {"HSE06": 0.26}, "net_spin_μB": 0, "structure": "One Si lies between the sites, with 3 O at 1.64 to 1.69 Å and 1 Zr at 2.64 Å. A 7-fold site of Hf is empty, 1.46 Å from the Si."}}], "search": {"charges_tried": [-8, -7, -6, -5, -4, -3, -2, -1, 0, 1], "r2SCAN_relaxations_in_the_small_cell": 672, "r2SCAN_relaxations_in_the_main_cell": 84, "HSE06_relaxations": 56}, "host_crystal": {"lattice": "relaxed in r²SCAN", "primitive_cell_Å": ["0.0000 5.0513 0.0000", "-0.0078 0.0000 5.0786", "5.2656 0.0000 -0.0080"], "atoms_Å": ["Hf 0.1747 1.1744 0.0010", "Zr 5.1052 3.8692 2.5347", "Zr 2.4724 1.1821 2.5387", "Hf 2.8075 3.8769 -0.0031", "O 0.6838 2.1651 1.8207", "O 4.5383 2.8609 4.3656", "O 1.9054 2.1904 4.3696", "O 3.3166 2.8862 1.8166", "O 1.2180 4.8622 3.8199", "O 4.0558 0.1906 1.2611", "O 1.4230 4.8608 1.2651", "O 3.8508 0.1891 3.8159"], "static_permittivity_in_r2SCAN_xx_yy_zz": [20.5, 25.8, 24.5], "supercells": {"small": {"atoms": 96, "nearest_image_Å": 10.5}, "main": {"atoms": 144, "nearest_image_Å": 12.5, "matrix": [[-2, 1, -1], [1, -2, -1], [-1, -2, 1]], "k_point": [0.188, 0.187, -0.25]}, "large": {"atoms": 312, "nearest_image_Å": 16}}}, "notes_on_the_results": {"notes_with_values_in_HSE06_unless_they_name_another_method": ["Si_Hf(-2) has more electrons than such parts usually hold, near the conduction band, so some may be the host's own.", "As the cell gives it, Si_Hf would also take the charge -4 within 0.5 eV of the conduction band. That isn't counted, as those electrons may be the host's own, and so may those of any level as near to that band.", "Si_Hf(-6) has a state in which atoms of the host have left their sites, which isn't counted, whether the host or a guest holds the further electrons. It would lie under the more positive charges for a Fermi level above 5.48 eV.", "Si_Hf(-4) has a state in which atoms of the host have left their sites, which isn't counted, whether the host or a guest holds the further electrons. It would lie under the more positive charges for a Fermi level above 5.45 eV.", "Si_Hf(-3) has a state in which atoms of the host have left their sites, which isn't counted, whether the host or a guest holds the further electrons. It would lie under the more positive charges for a Fermi level above 5.38 eV.", "In HSE06 the host traps a hole by itself, 0.34 eV from the band's edge, so a further one that a defect holds no more than 0.05 eV deeper isn't counted."]}, "run_times": ["search of many r²SCAN relaxations, four at a time, in the small cell, 10 runs (96 atoms): 1,890 to 7,624 s each on 16 vCPUs (AMD EPYC, Intel Xeon).", "r²SCAN relaxation, in the main cell, 85 runs: 68 to 522 s each on 8 vCPUs (AMD EPYC, Intel Xeon).", "HSE06 band edges, in the primitive cell (12 atoms): 27 s on 32 vCPUs (AMD EPYC).", "r²SCAN band edges, in the primitive cell, 2 runs (12 atoms): 9 to 48 s each on 32 vCPUs (AMD EPYC).", "HSE06 relaxation, in the main cell, 57 runs: 6 to 36 s each on one H100.", "r²SCAN relaxation, in the large cell: 78 s on 32 vCPUs (AMD EPYC).", "r²SCAN relaxation, in the large cell, 10 runs: 7 to 26 s each on one H100.", "PBE0 relaxation, in the main cell, 11 runs: 6 to 19 s each on one H100.", "PBE0 band edges, in the primitive cell (12 atoms): 24 s on 32 vCPUs (AMD EPYC)."]}